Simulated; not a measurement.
{"formula": "TiCu9In2", "space_group": "R-3m", "property": "magnetic ground state among collinear orders", "method": {"name": "r²SCAN", "program": "dft", "known_error": "On metals with no moment on V to Ni or in an f shell in our tests, it told rightly whether a magnet has a net moment or is an antiferromagnet in 4 of 7, gave moments to 7 of 18 that have no magnetic order, and made weak magnets' moments several times too large. Its competing phases and elements may have used any of our builds. Put on one zero, their energies agreed within 0.13 meV per atom in nine of ten, but about one magnetic run in fifty ended in another state."}, "notes": ["The moments are spins alone, and a site's is that within a sphere whose radius is about 0.4 of its atom's shortest bond.", "r²SCAN can give a metal moments that are too large, or that the real one lacks, and can choose the wrong order."], "caution": "Some of these results are doubtful; see the notes after them.", "structure": {"cell": {"a": 4.885, "c": 24.05}, "sites": [["Ti", "3a", 0, 0, 0], ["Cu", "3b", 0, 0, 0.5], ["Cu", "6c", 0, 0, 0.3336], ["Cu", "18h", 0.1653, 0.8347, 0.2506], ["In", "6c", 0, 0, 0.1374]], "relaxed_in": "r²SCAN", "starting_structure": "a calculated one from the Alexandria database"}, "values": {"magnetic_order": "antiferromagnetic", "kind_of_order_is_decided_in_this_method": true, "net_moment_μB_per_formula_unit": 0.0, "site_moments_μB": {"Ti": [0.88, -0.88]}, "list_of_orders": [{"order": "the ground state's order (spins opposed in 2/3 of the Ti–Ti pairs at 4.87 Å and 2/3 at 8.52 Å)", "energy_meV_per_magnetic_atom": -19.0}, {"order": "spins opposed in 2/3 of the Ti–Ti pairs at 4.87 Å and 1/3 at 8.52 Å", "energy_meV_per_magnetic_atom": -17.3}, {"order": "parallel spins (0.4 μB on Ti)", "energy_meV_per_magnetic_atom": 0}, {"order": "spins opposed in none of the Ti–Ti pairs at 4.87 Å and all at 8.52 Å (0.5 μB on Ti)", "energy_meV_per_magnetic_atom": 2.4}]}, "ground_state": {"method": "r²SCAN", "program": "dft", "energy_above_hull_meV_per_atom": 77}, "notes_on_the_results": {"notes": ["By their coarse meshes of k-points, the list's energies can be several meV off.", "Spins are opposed in 2/3 of the Ti–Ti pairs at 4.89 Å. The spins form alternating (012) layers, 4.0 Å apart.", "This is the lowest state found from five collinear starts. The list's distances and energies, per Ti, are from rougher runs with fewer k-points, on the structure relaxed from parallel spins. With the two compared states relaxed and with the full k-points, this state lies 17.2 meV per Ti below parallel spins. The list leaves out the state without moments, which lies at +9.9."]}}